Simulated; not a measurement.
{"formula": "Ca3CuAg", "space_group": "P2_1/m", "property": "phonon-limited electrical resistivity", "method": {"name": "Harmonic phonons and their coupling to the electrons by linear response in r²SCAN, without spin–orbit coupling, and then the Boltzmann equation, whose result our own script scales to the converged plasma energy", "program": "dft", "known_error": "In our tests it gave 0.35 to 1.6 times the measured resistivities of 37 compounds, and typically 0.85 times."}, "notes": ["The mesh of phonons stands for a supercell 13 Å wide. The electrons' smearing of 0.4 eV, with which the phonons were calculated, can hide a weak charge-density wave. For the sums over the Fermi surface, the phonons and their coupling were interpolated onto a much denser mesh.", "The resistivity that is given without an axis is the inverse of the conductivity's mean over directions, the mean free path is a mean too, and the plasma energy a root mean square.", "In our tests on 20 superconductors, λ in r²SCAN was typically 1.5 times the value inferred from experiment."], "caution": "Some of these results are doubtful; see the notes after them.", "values": {"resistivity_300K_microohm_cm": 22, "principal_resistivity_300K_microohm_cm": [17, 24, 27], "directions_of_principal_resistivity": ["along b", "at 20° to c", "at 1° to a"], "resistivity_rise_300K_percent_per_K": 0.35, "resistivity_77K_microohm_cm": 4.4, "resistivity_of_8nm_wire_along_best_of_three_axes_300K_microohm_cm": 31, "current_weighted_mean_free_path_300K_nm": 9.5, "drude_lifetime_300K_fs": 18, "electronic_thermal_conductivity_by_wiedemann_franz_300K_W_per_m_K": 34, "plasma_energy_eV": 3.5, "principal_plasma_energy_eV": [3.2, 3.4, 4.0], "directions_of_principal_plasma_energy": ["at 6° to a", "at 26° to c", "along b"], "root_mean_square_fermi_speed_1e6_m_per_s": 0.47, "states_of_both_spins_at_fermi_level_per_eV_per_atom": 0.61, "electron_phonon_coupling_lambda": 0.23, "transport_electron_phonon_coupling": 0.23, "phonon_energy_below_which_half_of_the_transport_coupling_lies_meV": 9.7, "phonon_energy_below_which_half_of_the_resistivity_at_77K_lies_meV": 8.1}, "structure": {"cell": {"a": 8.096, "b": 4.24, "c": 8.604, "beta": 109.14}, "sites": [["Ca", "2e", 0.0808, 0.25, 0.2332], ["Ca", "2e", 0.3092, 0.25, 0.9256], ["Ca", "2e", 0.6503, 0.25, 0.412], ["Cu", "2e", 0.0494, 0.25, 0.5693], ["Ag", "2e", 0.6415, 0.25, 0.7989]], "relaxed_in": "r²SCAN", "starting_structure": "a calculated one from the Alexandria database"}, "ground_state": {"method": "r²SCAN", "program": "dft", "energy_above_hull_meV_per_atom": 13, "magnetic_order": "none"}, "notes_on_the_results": {"notes": ["In μΩ cm, the resistivity is 1207 times the transport coupling, λ_tr, over the square of the plasma energy in eV, times 0.98 for how fully 300 K excites the phonons, and times 1.01 for the rest: the current favours the states that scatter least, and the bands change within kT of the Fermi level. The rise with temperature and the value at 77 K are by Ziman's formula, which at 77 K lay 10 to 80% above the full Boltzmann equation in our tests.", "The wire is a square one along b, the best of three directions at right angles, whose walls scatter every electron diffusely. Wires in other directions may differ: in our two tests on cubic metals, they gave up to 7% more in NiAl, and about twice as much in ReO₃.", "The mean free path isn't scaled to the converged plasma energy, and its convergence with the mesh for the Fermi surface wasn't checked. With an eighth of the points on the mesh for the Fermi surface, the resistivity comes out within 1%, and the wire's differs by under 1%. The full mesh's density of states is within 3% of the converged one. The phonons' own mesh wasn't refined. The phonons were calculated directly at none of the wavevectors that would double the primitive cell, so an instability there could be missed."]}, "run_times": {"this_property": ["r²SCAN single point (10 atoms, 36 k-points): 23 s on 4 vCPUs (Intel Xeon).", "r²SCAN single point (10 atoms, 320 k-points): 22 s on 16 vCPUs (Intel Xeon).", "r²SCAN relaxation (10 atoms, 144 k-points, 2 steps): 5 s on 16 vCPUs (AMD EPYC).", "r²SCAN DFPT electron–phonon coupling with its ground state, Boltzmann resistivity and Eliashberg equations (10 atoms, 243 k-points, 9-point q-mesh, 4,608-point fine k- and q-mesh): 42 min on 60 vCPUs (Intel Xeon).", "Together these used 42 vCPU-hours."]}}